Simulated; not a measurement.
{"formula": "Ti5MoAl2", "space_group": "I4/mmm", "property": "magnetic moments under pressure", "method": {"name": "r²SCAN, from cells of slightly less and more volume with the shape and atoms relaxed, at 0 K", "program": "dft", "known_error": "In our tests of r²SCAN on three strongly magnetic metals, the net moment's fall with pressure was within 12% of the measured one in two of them, but three times too small in YFe₂, and in 29 crystals whose d ln m/d ln V was 1 or more, another meta-GGA found no magnetic order in half, and typically differed by a factor of two in the rest."}, "notes": ["The remaining notes are on the crystal's structure and ground state.", "r²SCAN can give a metal moments that are too large, or that the real one lacks, and can choose the wrong order."], "values": {"log_moment_slope_with_log_volume": 1.08, "hydrostatic_bulk_modulus_GPa": 129}, "structure": {"cell": {"a": 4.624, "c": 12.293}, "sites": [["Ti", "2a", 0, 0, 0], ["Ti", "8g", 0, 0.5, 0.1202], ["Mo", "2b", 0, 0, 0.5], ["Al", "4e", 0, 0, 0.2515]], "relaxed_in": "r²SCAN", "starting_structure": "a calculated one from the Alexandria database"}, "ground_state": {"method": "r²SCAN", "program": "dft", "energy_above_hull_meV_per_atom": 44, "magnetic_order": "antiferromagnetic"}, "notes_on_the_results": {"notes": ["With 2% less and more volume (steps of 0.02 in ln V), and the shape and atoms relaxed, in the same magnetic order, the pressure changes by +2.67 and −2.49 GPa, which is a bulk modulus of 129 GPa. Each 1% of volume changes a by 0.32% and c by 0.35%.", "The integral of the spin density's size, which is 0.31 μB per atom, changes by −2.22% when squeezed and by +2.10% when stretched, so d ln m/d ln V is 1.08."]}, "run_times": {"this_property": ["r²SCAN relaxation in a fixed cell, 6 runs (16 atoms, 320 k-points, spin-polarised): from 36 s (1 step) to 84 s (3 steps) on 16 vCPUs (Intel Xeon), summing to 5.7 min."]}}